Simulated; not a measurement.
{"material": "amorphous Na₃₄Si₃₄Al₃₂ oxide", "nominal_atomic_percent": {"Al": 13.73, "Na": 14.59, "O": 57.08, "Si": 14.59}, "how_its_cells_were_made": "The learned potential PET-MAD-S 1.6 cooled 6 melts of about 99 atoms (starting temperature 3500 to 4300 K) at 78 to 96 K/ps, with its pressure corrected to DFT's, to 45% of their starting temperature, and then to 300 K in a few ps. VASP, in r²SCAN+rVV10 without spin, then relaxed each glass's atoms and volume at 0 K. Springs kept the hot anions from pairing. So fast a quench leaves more disorder than a real glass has, and the composition may really crystallise or unmix.", "cell": "Number 4 of 6. One cell's values scatter about the glass's.", "atoms_in_the_cell": {"Al": 13, "Na": 15, "O": 57, "Si": 15}, "structure": {"method": "A learned potential's quench, last relaxed in r²SCAN+rVV10 by our DFT code.", "cubic_cell_side_angstrom": 11.177, "positions_angstrom": {"Al": [[5.11, 8.24, 2.21], [10.64, 8.65, 1.75], [0.4, 3.24, 2.0], [3.98, 8.31, 5.25], [10.0, 0.48, 0.91], [4.81, 11.01, 0.48], [7.22, 6.38, 10.77], [4.61, 5.44, 6.74], [3.31, 7.21, 11.08], [8.68, 4.14, 1.06], [7.29, 2.51, 7.19], [6.39, 6.83, 4.79], [1.94, 4.34, 10.89]], "Na": [[10.91, 6.75, 6.2], [1.79, 4.83, 5.51], [7.12, 6.46, 7.65], [0.52, 11.0, 5.61], [9.18, 9.45, 4.12], [7.28, 1.08, 9.86], [2.69, 7.24, 8.21], [8.04, 9.58, 0.45], [10.65, 5.77, 3.43], [3.92, 2.72, 1.02], [1.37, 2.87, 7.55], [2.37, 6.05, 2.55], [8.08, 4.4, 4.79], [5.18, 10.96, 3.86], [10.75, 2.57, 10.16]], "O": [[5.75, 1.86, 7.61], [7.54, 3.99, 8.03], [10.2, 4.31, 1.79], [2.06, 2.77, 10.14], [1.66, 7.42, 10.69], [8.96, 0.21, 5.42], [7.58, 6.2, 3.68], [8.27, 6.0, 9.46], [4.15, 8.25, 9.98], [7.43, 2.39, 5.47], [8.66, 3.61, 10.52], [11.12, 8.87, 5.01], [2.57, 9.06, 4.61], [7.47, 3.16, 1.89], [7.15, 8.01, 5.88], [1.1, 0.65, 9.14], [0.57, 9.32, 9.31], [8.07, 5.91, 1.09], [5.67, 1.24, 1.25], [5.9, 5.26, 10.86], [10.25, 10.7, 7.7], [8.47, 1.4, 7.86], [5.08, 7.72, 3.95], [6.89, 8.09, 1.98], [6.05, 5.45, 5.77], [1.32, 6.66, 4.44], [4.99, 5.8, 8.42], [5.1, 9.64, 5.85], [9.99, 10.25, 1.91], [10.93, 6.96, 8.87], [11.1, 1.78, 1.13], [10.36, 8.16, 0.08], [1.34, 5.23, 7.73], [0.98, 8.36, 2.53], [1.93, 4.02, 1.4], [3.38, 0.58, 10.87], [4.0, 7.15, 1.45], [5.78, 10.37, 10.31], [9.57, 2.3, 3.95], [10.07, 4.42, 8.38], [0.81, 3.26, 3.71], [4.69, 3.36, 9.47], [3.76, 6.89, 6.26], [3.35, 5.42, 10.47], [10.29, 4.51, 5.29], [7.57, 10.24, 7.18], [0.16, 2.04, 5.97], [3.92, 3.78, 6.92], [9.44, 7.64, 2.61], [4.75, 9.9, 1.83], [6.78, 8.01, 10.48], [3.28, 1.52, 8.27], [5.88, 8.64, 8.14], [0.45, 4.89, 10.3], [7.36, 0.89, 3.33], [8.23, 0.84, 0.82], [10.04, 0.02, 10.33]], "Si": [[5.63, 8.85, 9.73], [4.8, 4.96, 9.77], [8.34, 1.47, 4.53], [8.62, 4.46, 9.12], [4.43, 2.65, 7.99], [11.04, 10.75, 9.16], [2.51, 1.29, 9.71], [8.84, 0.06, 7.07], [0.25, 7.93, 10.1], [6.41, 9.2, 6.72], [7.18, 1.58, 1.8], [8.01, 6.99, 2.35], [0.17, 5.37, 8.79], [1.18, 8.25, 4.17], [10.82, 3.05, 4.85]]}}, "density": {"method": "The volume that VASP's r²SCAN+rVV10 gave after the learned potential's quench.", "known_error": "It was 4% from the measured density (root mean square) in 45 oxide glasses and dense films.", "g_per_cm3": 2.41}, "thermal_conductivity": {"method": "Calculated by the harmonic theory of Allen and Feldman, in r²SCAN+rVV10 without spin, by our plane-wave PAW DFT code. That relaxed the cell's atoms again at its volume, to 0.003 eV/Å, and found its force constants by perturbation theory, at 500 eV and Γ. They were interpolated to 4×4×4 wavevectors, with the long-ranged forces of the Born charges. A mode's diffusivity sums its couplings to the others by the heat flux, and we gave that sum's delta function a Gaussian's standard deviation of 1.3 meV, which is four spacings of the lower half of the modes. The modes have Bose–Einstein statistics, and the structure is frozen at every temperature. Anharmonicity, the long free paths of sound waves, any electrons' heat and a film's interfaces are left out.", "known_error": "It usually reads low, and it failed its check on films. For about 55 bulk oxide glasses at room temperature, it gave a median 0.8 of the measured value, and 0.65 to 1.1 for eight in ten. About a quarter of those were measured as diffusivities, which we multiplied by our own heat capacities. For 19 oxide and nitride films the median was 0.8 too, but that range was 0.5 to 1.6, and it predicted the changes between one laboratory's films no better than assuming none. In–Zn and In–Ga–Zn oxides read 0.45 to 0.75, and no oxide of Hf or Zr could be checked. Other temperatures are nearly unchecked, and the cold values can be much lower still, as Si₃N₄'s was at 100 K.", "at_300_k_w_per_m_k": 0.902, "along_x_y_and_z_at_300_k_w_per_m_k": [0.888, 0.935, 0.884], "by_temperature_w_per_m_k": {"100 K": 0.468, "150 K": 0.645, "200 K": 0.762, "250 K": 0.843, "300 K": 0.902, "400 K": 0.981, "500 K": 1.03, "600 K": 1.06}}, "dielectric_response": {"method": "Perturbation theory in r²SCAN+rVV10 by our DFT code, on a shifted 2×2×2 mesh, with the ions' part from the harmonic modes at Γ. One soft mode can dominate that part in a cell.", "known_error": "These weren't themselves checked against measurements. In 356 oxide cells both constants were a median 2% above those of a method in VASP, whose static constant erred by about 25% against measured oxides. That one was 1.6 to 1.8 times too high for five of nine films with much La or Zr, and only 0.4 to 0.6 of the four highest measured constants, those of Nb₂O₅, SrTa₂O₆, LaLuO₃ and a bismuth borate.", "electronic_dielectric_constant": 2.26, "static_dielectric_constant": 6.43, "mean_born_charges_e": {"Al": 2.52, "Na": 1.06, "O": -1.64, "Si": 2.99}}, "run_times": ["r²SCAN+rVV10 relaxation, perturbation theory with a field and Allen–Feldman sums in our DFT code (100 atoms): 398 s on 16 vCPUs (AMD EPYC)."]}